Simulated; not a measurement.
{"formula": "Sr2MnWO6", "space_group": "C2/m", "property": "relaxed structure and formation energy", "method": {"name": "r²SCAN+U (U = 1.7 eV on Mn and 3 eV on W)", "program": "dft", "known_error": "On oxides and halides with a U in our tests, it missed measured formation enthalpies by 0.03 eV per atom and volumes by 1% on average. Its competing phases and elements may have used any of our builds. Put on one zero, their energies agreed within 0.13 meV per atom in nine of ten, but about one magnetic run in fifty ended in another state."}, "notes": ["A learned potential took the relaxation's first steps, and DFT finished it. No distortion of lower symmetry was looked for, except any that an order of spins or orbitals brings, so the crystal may be unstable against one.", "The values with spin–orbit coupling rest on a further run, with no atom moved and the spins started along c. All the others leave it out.", "The hull is built from a list of measured and predicted phases of these elements, in the same method. Most of those were relaxed by a learned potential and then loosely by DFT, which in a few left the potential's cell as it was.", "The energies of the metals with a U, and of O₂, F₂ and Cl₂, each have a shift that is fitted to measured formation enthalpies.", "A label such as O1 counts that element's sites, in the structure's order.", "The formation energy is relative to fcc Sr (ferromagnetic in r²SCAN, unlike the real metal; the moments lower that metal by about 8 meV per Sr atom), Mn's fitted energy, W's fitted energy and O₂'s fitted energy.", "Its gap is called direct or indirect in the zone of the magnetic cell, which is twice as large as the crystal's primitive cell and folds its bands.", "The formation energy isn't corrected for spin–orbit coupling.", "In our tests on oxides of divalent Mn or Ni, the gap in r²SCAN with a U was mostly too narrow, by up to 1.8 eV.", "r²SCAN+U can choose the wrong magnetic order, or give one to a crystal that really has none."], "caution": "Some of these results are doubtful; see the notes after them.", "structure": {"cell": {"a": 9.806, "b": 5.662, "c": 5.727, "beta": 125.37}, "sites": [["Sr", "4i", 0.2498, 0, 0.7434], ["Mn", "2a", 0, 0, 0], ["W", "2d", 0, 0.5, 0.5], ["O", "4i", 0.2655, 0, 0.1947], ["O", "8j", 0.0382, 0.2618, 0.3047]], "relaxed_in": "r²SCAN+U (U = 1.7 eV on Mn and 3 eV on W)", "before_relaxation": {"source": "a calculated one from the Alexandria database", "space_group": "C2/m", "cell": {"a": 9.947, "b": 5.743, "c": 5.793, "beta": 125.22}, "sites": [["Sr", "4i", 0.2496, 0, 0.7409], ["Mn", "2a", 0, 0, 0], ["W", "2d", 0, 0.5, 0.5], ["O", "4i", 0.2658, 0, 0.19], ["O", "8j", 0.0413, 0.261, 0.307]]}}, "values": {"formation_energy_eV_per_atom": -2.782, "energy_above_hull_meV_per_atom": 0, "band_gap_eV": 2.2, "gap_is_direct": false, "least_direct_gap_eV": 2.21, "density_g_per_cm3": 6.53, "volume_Å3_per_atom": 12.96, "magnetic_order": "antiferromagnetic", "kind_of_order_is_decided_in_this_method": true, "net_moment_μB_per_formula_unit": 0.0, "band_gap_with_spin_orbit_eV": 2.16, "dimensions_of_bonding": 3, "is_polar": false, "nearest_neighbours_Å": {"W–O": 1.92, "Mn–O": 2.15, "Sr–O": 2.5}, "neighbours": {"Sr": "11 O at 2.50 to 3.10 Å [1 more O at 3.23 Å]", "Mn": "6 O (4 at 2.15 and 2 at 2.16 Å) [MnO₆ octahedron]", "W": "6 O at 1.92 Å [WO₆ octahedron]", "O1": "1 W at 1.92 Å, 1 Mn at 2.16 Å (W–O–Mn 157°) and 3 Sr (1 at 2.50 and 2 at 2.87 Å)", "O2": "1 W at 1.92 Å, 1 Mn at 2.15 Å (W–O–Mn 163°) and 4 Sr (2 at 2.60 to 2.62 and 2 at 3.06 to 3.10 Å)"}, "shortest_distances_of_other_pairs_Å": {"Sr–W": 3.45, "Sr–Mn": 3.47, "Sr–Sr": 3.97, "Mn–W": 4.0}, "lowest_mixture_of_other_formulas": [{"formula": "Sr7W4O19", "space_group": "C2/m", "share_of_atoms": 0.6, "formation_energy_eV_per_atom": -2.918, "structure_is_from": "the Materials Project"}, {"formula": "MnO", "space_group": "Fm-3m", "share_of_atoms": 0.2, "formation_energy_eV_per_atom": -1.97, "structure_is_from": "the Materials Project"}, {"formula": "Sr3WO6", "space_group": "Cc", "share_of_atoms": 0.2, "formation_energy_eV_per_atom": -2.989, "structure_is_from": "the Materials Project"}], "energy_above_that_mixture_meV_per_atom": -40}, "measured": ["Measured on Sr2MnWO6 (cubic, (NH4)3FeF6 type, Fm-3m): density 6.59 g/cm³ (calculated from lattice constant).", "Measured on Sr2MnWO6 (P21/c): volume 12.92 Å³/atom (diffraction)."], "notes_on_the_results": {"notes": ["Through its 11 O, Sr shares faces with 4 Sr, 3 Mn and 3 W, edges with 2 Sr, 1 Mn and 1 W, and corners with 10 Sr. Through its 6 O, Mn shares faces with 6 Sr, edges with 2 Sr, and corners with 6 W. Through its 6 O, W shares faces with 6 Sr, edges with 2 Sr, and corners with 6 Mn.", "Another structure of this formula, a measured one (COD 1532958) in space group P2_1/c, lies 3 meV per atom below the crystal, which counts as a tie, and has nearly the same volume.", "Occupations of the d shells' natural orbitals, out of 1 for each spin, with U = 1.7 eV on Mn and 3 eV on W: Mn, majority 0.99 × 3, 0.98 × 2 and minority 0.10 × 2, 0.04, 0.03 × 2; W, 0.40 × 2, 0.35 × 2, 0.34 in both spins."]}, "run_times": {"relaxation_and_ground_state": ["The learned potential PET-OMat, first guess at the structure, which DFT may not use (10 atoms): 9 s on 4 vCPUs (AMD EPYC).", "r²SCAN+U single point, 6 runs (spin-polarised): from 9 s (10 atoms, 72 k-points, light settings) to 17 s (20 atoms, 32 k-points, light settings) on 4 vCPUs (AMD EPYC), summing to 80 s.", "r²SCAN+U single point, 5 runs (spin-polarised): from 8 s (20 atoms, 32 k-points, light settings) to 28 s (20 atoms, 168 k-points) on 16 vCPUs (AMD EPYC), summing to 70 s.", "r²SCAN+U relaxation (10 atoms, 4×4×4 k-mesh, spin-polarised, 5 steps): 11 s on 16 vCPUs (AMD EPYC).", "r²SCAN+U single point with band energies, 4 runs (20 atoms, spin-polarised): from 10 s (24 k-points, bands at 10 k-points) to 51 s (168 k-points, bands at 144 k-points) on 16 vCPUs (AMD EPYC), summing to 2.1 min.", "r²SCAN+U+SOC single point with band energies (20 atoms, 24 k-points, bands at 10 k-points): 24 s on 16 vCPUs (AMD EPYC).", "Together these used 68 vCPU-minutes."]}}